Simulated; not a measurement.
{"formula": "Ge(SeO3)2", "space_group": "Pa-3", "property": "point defect", "of": {"defect": "F on O's site"}, "method": {"name": "r²SCAN supercell at one k-point, searched from several starting structures in PBEsol, corrected for its size, and set against HSE06's band edges", "program": "VASP 6.6.1, with our DFT code for the band edges and the permittivity, and pydefect 0.10.1 for the correction"}, "notes": ["Charges from +1 to −1 were calculated, in a supercell of 72 atoms whose images lie 11.0 Å apart. There, at one mean-value k-point, away from Γ, VASP relaxed eleven defect structures with PBEsol, and then, with r²SCAN, the best at each charge that the defect held. A relaxation stops, often at its first step in the second functional, once it is predicted to gain under 4 meV more in the first or 8 meV in the second, and that gain is counted. One that runs out of steps may have up to 50 meV left. The size correction (after Kumagai and Oba) uses a static permittivity of 7.7.", "The remaining notes are on the crystal's structure and ground state.", "The gap in r²SCAN is typically 20 to 30% too narrow, by our tests."], "caution": "Some of these results are doubtful; see the notes after them.", "values": {"host_band_gap_eV": 5.09, "stable_charges": [1, 0, -1], "transition_levels": [{"charges": "+1/0", "above_valence_band_eV": 2.7, "below_conduction_band_eV": 2.39}, {"charges": "0/-1", "above_valence_band_eV": 4.1, "below_conduction_band_eV": 0.99}], "formation_energy_with_fermi_level_at_valence_band_top_eV": {"+1": -1.71, "0": 1.0, "-1": 5.1}, "formation_energy_with_fermi_level_in_mid_gap_eV": 0.84, "growth_for_these_energies": {"favours_the_defect": "most", "chemical_potentials_from_elements_at_0_K_eV": {"F": -2.36, "O": -1.14}, "in_equilibrium_with": ["elemental Se", "solid GeF₄ from the Materials Project", "solid GeSe₂F₁₂ (structure by analogy)"]}, "unpaired_electrons": {"+1": 0, "0": 1, "-1": 0}, "capture_of_a_carrier": {"charge_before": 0, "captures": "hole", "zero_phonon_line_eV": 2.7, "relaxation_energy_eV": 1.37, "mean_phonon_energy_meV": 53, "huang_rhys_factor": 25.7, "classical_barrier_to_nonradiative_capture_eV": 0.32, "emission_peak_if_radiative_eV": 1.33, "emission_width_at_300_K_eV": 0.72}}, "structure": {"cell": {"a": 7.799}, "sites": [["Ge", "4a", 0, 0, 0], ["Se", "8c", 0.3297, 0.3297, 0.3297], ["O", "24d", 0.0279, 0.7384, 0.4699]], "relaxed_in": "r²SCAN", "starting_structure": "a calculated one from the Materials Project"}, "ground_state": {"method": "r²SCAN", "program": "our DFT code", "energy_above_hull_meV_per_atom": 5, "magnetic_order": "none"}, "notes_on_the_results": {"notes": ["Aligned by the mean electrostatic potential, HSE06's valence-band top lies 0.74 eV below r²SCAN's, and its conduction-band bottom 0.44 eV above r²SCAN's, whose gap is 3.91 eV with the supercell's settings. Unless it is said below, a deep level stays put while those edges move, so its depth changes by that edge's shift.", "At a charge of +1, it has 1 Se at 1.87 Å and 1 Ge at 2.15 Å, where O had 1 Se at 1.71 Å and 1 Ge at 1.89 Å, and lies 0.3 Å off the site. At a charge of 0, with one unpaired electron and 63% of the atoms' spin on one Se, it has 1 Ge at 1.81 Å, where O had 1 Se at 1.71 Å and 1 Ge at 1.89 Å (of which 1 Se is now 2.54 Å away), and lies 0.4 Å off the site. At a charge of −1, it has 1 Ge at 1.81 Å, where O had 1 Se at 1.71 Å and 1 Ge at 1.89 Å (of which 1 Se is now 2.76 Å away), and lies 0.7 Å off the site.", "At a charge of 0 the defect can capture a hole from the valence-band top, which frees 2.70 eV. The atoms then move, by 5.2 amu^½ Å in mass-weighted distance, and give 1.37 eV to phonons, so the emission peaks at 1.33 eV. Of that relaxation, 0.27 eV is the correction for the cell's size, mostly for the ions' polarisation beyond it. The motion and its forces are only those within the cell. By the forces that set off that motion, the phonons' mean energy is 53 meV, and so the Huang–Rhys factor is 26. That makes the band 0.64 eV wide at half its height in the cold, and 0.72 eV at 300 K. The two states' parabolas cross 0.32 eV up, which is the classical barrier to capture without light. Any error in HSE06's gap passes into these energies. Stiff modes rule the phonons' mean energy, so the Huang–Rhys factor is a lower bound. The hole is taken from its band's edge, though by this method it first traps itself in this crystal, by 0.43 eV, which would lower the zero-phonon line by as much. In our tests in GaN, this method's emission peaks were 0.15 to 0.9 eV too low.", "F₂ and O₂ are taken as no richer than at 1000 K and 1 bar, and all else is at 0 K. With the Fermi level less than 1.71 eV above the valence-band top its energy is below zero, so it would form until it had pushed the Fermi level back.", "Only the nearest neighbours are listed, so longer bonds may be left out. HSE06 often makes so wide a gap too narrow, by a few tenths of an eV or, in the widest, by over 2 eV, so levels may lie further from one edge or both than is given, and one just inside the true gap may be missed. The edges' error also passes into the formation energies of charged states, and of those with a shallow or localised carrier.", "The remaining notes are on the crystal's structure and ground state.", "The crystal lies 5 meV per atom above another structure of this formula, one from the Materials Project in space group P2_1/c."], "on_the_method": {"known_error": "Twenty donors' levels were 0.15 eV from measured ones on average, but the seven deeper than 0.1 eV were 0.4 off and the worst 1.4; formation energies were 0.5 eV off for Schottky and Frenkel pairs, nearly all in halides, and a like calculation of neutral oxygen vacancies was 0.8 eV off."}}, "run_times": {"this_property": ["Our DFT code, r²SCAN single point (36 atoms, 3×3×3 k-mesh): 11 s on 4 vCPUs (AMD EPYC).", "Our DFT code, HSE06 single point with band energies (36 atoms, 3×3×3 k-mesh, bands at 1 k-point): 56 s on 16 vCPUs (AMD EPYC).", "Our DFT code, r²SCAN single point with band energies (36 atoms, 54 k-points, bands at 4 k-points): 21 s on 4 vCPUs (AMD EPYC).", "Our DFT code, r²SCAN DFPT Γ-point phonons, permittivity and Born charges with their ground state (36 atoms, 3×3×3 k-mesh, further k-points of its own for the field's response): 76 s on 16 vCPUs (AMD EPYC).", "pydefect, finite-size charge corrections, 12 runs: 2 to 3 s each on 4 vCPUs (AMD EPYC), summing to 25 s.", "Its runs, timed or not, include those on the perfect crystal, and any on an element, but not those behind its hull of competing phases."]}}